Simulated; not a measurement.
{"formula": "Cs2Ac2ZrSe6", "space_group": "C2/m", "property": "point defect", "of": {"defect": "N on Se's site", "site": ["Se", "4i", 0.2288, 0, 0.3124]}, "method": {"name": "r²SCAN+rVV10 supercell at one k-point, searched from several starting structures in PBEsol, corrected for its size, and set against HSE06's band edges", "program": "VASP 6.6.1, with our DFT code for the band edges and the permittivity, and pydefect 0.10.1 for the correction", "known_error": "Twenty-four acceptors' levels were 0.26 eV from measured ones on average, and mostly too deep, and localised holes were up to 0.8 eV too deep; formation energies were 0.5 eV off for Schottky and Frenkel pairs, nearly all in halides, and a like calculation of neutral oxygen vacancies was 0.8 eV off."}, "notes": ["Charges from +3 to −1 were calculated, in a supercell of 55 atoms whose images lie 12.9 Å apart. There, at one mean-value k-point, away from Γ, VASP relaxed 21 defect structures with PBEsol, and then, with r²SCAN+rVV10, the best at each charge that the defect held. A relaxation stops, often at its first step in the second functional, once it is predicted to gain under 4 meV more in the first or 8 meV in the second, and that gain is counted. One that runs out of steps may have up to 50 meV left. The size correction (after Kumagai and Oba) uses a static permittivity of 6.8 to 16.9 by axis. Of two sites it is on the one that is lowest at a charge of −1, by 0.01 eV in PBEsol. Its other charges were started only there, and on another site its levels may differ.", "The remaining notes are on the crystal's structure and ground state.", "The gap in r²SCAN+rVV10 is typically 20 to 30% too narrow, by our tests.", "With spin–orbit coupling a gap in r²SCAN+rVV10 is usually too narrow, so it needn't be nearer the real one than the gap without."], "caution": "Some of these results are doubtful; see the notes after them.", "structure": {"cell": {"a": 7.598, "b": 12.943, "c": 8.81, "beta": 107.26}, "sites": [["Cs", "4g", 0, 0.174, 0], ["Ac", "4h", 0, 0.334, 0.5], ["Zr", "2c", 0, 0, 0.5], ["Se", "4i", 0.2288, 0, 0.3124], ["Se", "8j", 0.2149, 0.149, 0.6884]], "relaxed_in": "r²SCAN+rVV10", "starting_structure": "a calculated one from the Alexandria database"}, "values": {"host_band_gap_eV": 2.68, "stable_charges": [2, 1, 0, -1], "transition_levels": [{"charges": "+2/+1", "above_valence_band_eV": 0.3, "below_conduction_band_eV": 2.38}, {"charges": "+1/0", "above_valence_band_eV": null, "below_conduction_band_eV": null}, {"charges": "0/-1", "above_valence_band_eV": 0.73, "below_conduction_band_eV": 1.95, "kind": "hole localised at the defect"}], "formation_energy_with_fermi_level_at_valence_band_top_eV": {"+2": 1.96, "+1": 2.27, "0": 2.73, "-1": 3.47}, "formation_energy_with_fermi_level_in_mid_gap_eV": 2.12, "growth_for_these_energies": {"favours_the_defect": "most", "chemical_potentials_from_elements_at_0_K_eV": {"N": -1.03, "Se": -0.79}, "in_equilibrium_with": ["the phases into which the crystal would decompose, in its place", "N₂ gas at 1000 K and 1 bar", "solid CsAcSe₂ from Alexandria", "solid Ac₂ZrSe₅ (structure by analogy)", "solid Cs₂ZrSe₃ from the Materials Project", "solid Zr₂N₂Se from the Materials Project"]}, "unpaired_electrons": {"+2": 1, "+1": 0, "0": 1, "-1": 0}, "capture_of_a_carrier": {"charge_before": 0, "captures": "electron", "zero_phonon_line_eV": 1.95, "relaxation_energy_eV": 0.82, "mean_phonon_energy_meV": 17, "huang_rhys_factor": 47.2, "classical_barrier_to_nonradiative_capture_eV": 0.38, "emission_peak_if_radiative_eV": 1.13, "emission_width_at_300_K_eV": 0.5}}, "ground_state": {"method": "r²SCAN+rVV10", "program": "our DFT code", "energy_above_hull_meV_per_atom": 68, "magnetic_order": "none"}, "notes_on_the_results": {"notes": ["Aligned by the mean electrostatic potential, HSE06's valence-band top lies 0.27 eV below r²SCAN+rVV10's, and its conduction-band bottom 0.23 eV above r²SCAN+rVV10's, whose gap is 2.18 eV with the supercell's settings. These values leave out spin–orbit coupling, which narrows the ground state's gap by 0.14 eV. Unless it is said below, a deep level stays put while those edges move, so its depth changes by that edge's shift.", "The level (+1/0) isn't settled, since if the localised hole comes out too deep, it comes out too near the valence band. The crossing (+1/−1) doesn't depend on that, and lies 0.60 eV above the valence-band top. At the level (0/−1) the hole is localised on a pair of Se that were 4.00 Å apart. Its energy is taken from the orbital that it empties, in the distorted cell with that orbital filled, since r²SCAN would spread it out, and moves with the valence-band top from r²SCAN to HSE06.", "At a charge of −1, it has 1 Zr at 1.96 Å and 2 Ac at 2.50 Å, where Se had 1 Zr at 2.73 Å, 2 Ac at 3.09 Å and 2 Cs at 3.58 Å (of which 2 Cs are now 4.25 to 4.28 Å away), and lies 0.9 Å off the site. At a charge of +1, it has 1 Se at 1.99 Å, 1 Zr at 2.10 Å and 2 Ac at 2.64 to 2.90 Å, where Se had 1 Zr at 2.73 Å, 2 Ac at 3.09 Å and 2 Cs at 3.58 Å (of which 2 Cs are now 4.70 to 5.20 Å away), and lies 1.7 Å off the site. At a charge of +2, with one unpaired electron and 59% of the atoms' spin on one N, it has 1 Se at 1.88 Å, 1 Zr at 2.14 Å and 1 Ac at 2.61 Å, where Se had 1 Zr at 2.73 Å, 2 Ac at 3.09 Å and 2 Cs at 3.58 Å (of which 2 Cs are now 4.56 to 5.53 Å away and 1 Ac is now 3.96 Å away), and lies 2.0 Å off the site. At a charge of 0 the defect has the localised hole. It is shared by two Se, which close from 4.00 to 3.34 Å and hold 49% and 34% of its orbital.", "These energies put the crystal 68 meV per atom above its competing phases of other formulas, so it is taken as level with them, which narrows the chemical potentials' range or fixes them.", "At a charge of 0 the defect can capture an electron from the conduction-band bottom, which frees 1.95 eV. The atoms then move, by 9.0 amu^½ Å in mass-weighted distance, and give 0.82 eV to phonons, so the emission peaks at 1.13 eV. Of that relaxation, 0.19 eV is the correction for the cell's size, mostly for the ions' polarisation beyond it. The motion and its forces are only those within the cell. By the forces that set off that motion, the phonons' mean energy is 17 meV, and so the Huang–Rhys factor is 47. That makes the band 0.28 eV wide at half its height in the cold, and 0.50 eV at 300 K. The two states' parabolas cross 0.38 eV up, which is the classical barrier to capture without light. Any error in HSE06's gap passes into these energies. Stiff modes rule the phonons' mean energy, so the Huang–Rhys factor is a lower bound. In our tests in GaN, this method's emission peaks were 0.15 to 0.9 eV too low.", "By this method a hole also traps itself in the perfect crystal, by 0.20 eV, so no more than the rest of its depth binds it to the defect.", "These numbers aren't settled, and are only for information. Counted from the valence-band top, the runs put the level (+1/0) at 0.47 eV.", "N₂ is taken as no richer than at 1000 K and 1 bar, and all else is at 0 K. No growth is in equilibrium with so unstable a crystal. Its own atoms' chemical potentials are on average 0.07 eV higher than those that are used, and one element's may be many times that, which would shift the formation energies, but not the levels.", "By this method, the last hole at a charge of +2 is bound hardly more deeply, if at all, than one that traps itself in the perfect crystal, which gains 0.20 eV with its self-interaction avoided. So it may belong or pass to the host, and that charge may not be stable. The charges +1 and 0 are stable by 0.13 eV at most, which is within this method's error, so they may not all be stable. At a charge of +2 it has moved so far that it is really an interstitial beside a vacancy. Only the nearest neighbours are listed, so longer bonds may be left out. HSE06 often makes so wide a gap too narrow, by a few tenths of an eV or, in the widest, by over 2 eV, so levels may lie further from one edge or both than is given, and one just inside the true gap may be missed. The edges' error also passes into the formation energies of charged states, and of those with a shallow or localised carrier."]}, "run_times": {"this_property": ["Our DFT code, r²SCAN single point, 2 runs (11 atoms): 26 s (3×3×3 k-mesh) and 26 s (100 k-points) on 4 vCPUs.", "Our DFT code, r²SCAN single point with band energies (11 atoms, 3×3×3 k-mesh, bands at 77 k-points): 9 s on 16 vCPUs (AMD EPYC).", "Our DFT code, r²SCAN single point with band energies, 2 runs (11 atoms): 16 s (3×3×3 k-mesh, bands at 10 k-points) and 47 s (48 k-points, bands at 4 k-points) on 4 vCPUs.", "Our DFT code, HSE06 single point with band energies (11 atoms, 3×3×3 k-mesh, bands at 3 k-points): 99 s on 32 vCPUs (AMD EPYC).", "Our DFT code, r²SCAN DFPT Γ-point phonons, permittivity and Born charges with their ground state (11 atoms, 45 k-points, 144-point k-mesh for the field's response in a reduced basis): 19 min on 16 vCPUs (Intel Xeon).", "pydefect, finite-size charge corrections, 26 runs: 2 to 3 s each on 4 vCPUs, summing to 62 s.", "Its runs, timed or not, include those on the perfect crystal, and any on an element, but not those behind its hull of competing phases."]}}